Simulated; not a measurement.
{"formula": "Ba3TaO6", "space_group": "C2/m", "property": "magnetic moments under pressure", "method": {"name": "r²SCAN, from cells of slightly less and more volume with the shape and atoms relaxed, at 0 K", "program": "our DFT code", "known_error": "In our tests of r²SCAN on three strongly magnetic metals, the net moment's fall with pressure was within 12% of the measured one in two of them, but three times too small in YFe₂, and in 29 crystals whose d ln m/d ln V was 1 or more, another meta-GGA found no magnetic order in half, and typically differed by a factor of two in the rest."}, "notes": ["The values leave out spin–orbit coupling.", "The remaining notes are on the crystal's structure and ground state.", "Without a U, r²SCAN can turn an insulating oxide or halide with moments into a metal.", "r²SCAN can give a metal moments that are too large, or that the real one lacks, and can choose the wrong order."], "caution": "Some of these results are doubtful; see the notes after them.", "structure": {"cell": {"a": 10.619, "b": 6.17, "c": 6.361, "beta": 122.88}, "sites": [["Ba", "2a", 0, 0, 0], ["Ba", "4i", 0.2412, 0, 0.7218], ["Ta", "2d", 0, 0.5, 0.5], ["O", "4i", 0.2928, 0, 0.1888], ["O", "8j", 0.064, 0.2738, 0.3538]], "relaxed_in": "r²SCAN", "starting_structure": "a calculated one from the Alexandria database"}, "values": {"log_moment_slope_with_log_volume": 0.3, "hydrostatic_bulk_modulus_GPa": 88.5}, "ground_state": {"method": "r²SCAN", "program": "our DFT code", "energy_above_hull_meV_per_atom": 104, "magnetic_order": "ferromagnetic", "kind_of_order_is_decided_in_this_method": false}, "repeats": [{"of": "a calculation under pressure", "report": ["This is VASP's calculation of the response to pressure, in r²SCAN, after the crystal was relaxed again.", "Under pressure: with 2% less and more volume (steps of 0.02 in ln V), and the shape and atoms relaxed, in the same magnetic order, the pressure changes by +1.83 and −1.72 GPa, which is a bulk modulus of 88.6 GPa.", "The integral of the spin density's size, which is 0.12 μB per atom, changes by −0.58% when squeezed and by +0.56% when stretched, so d ln m/d ln V is 0.29. The net moment doesn't change.", "To allow for noise, this repeat takes a kink 1.5 times as large as a first run would. It may leave a strained cell's shape less fully relaxed."], "run_times": {"this_calculation": ["The learned potential PET-OMat, finite-difference Hessian to precondition DFT's relaxation, 4 runs (10 atoms): 9 to 10 s each on 4 vCPUs, summing to 38 s."]}}], "notes_on_the_results": {"notes": ["With 2% less and more volume (steps of 0.02 in ln V), and the shape and atoms relaxed, in the same magnetic order, the pressure changes by +1.85 and −1.69 GPa, which is a bulk modulus of 88.5 GPa. Each 1% of volume changes a by 0.34%, b by 0.38% and c by 0.21%, and the angles too.", "The integral of the spin density's size, which is 0.12 μB per atom, changes by −0.62% when squeezed and by +0.58% when stretched, so d ln m/d ln V is 0.30. The net moment doesn't change.", "Its elastic constants didn't settle whether the structure is mechanically stable, and these results are for it with its symmetry kept.", "The remaining notes are on the crystal's structure and ground state.", "The magnetic order is undecided, since the lowest states are too close to rank with confidence."]}, "run_times": {"this_property": ["Our DFT code, r²SCAN relaxation in a fixed cell, 7 runs (10 atoms, 8×8×8 k-mesh, spin-polarised): from 24 s (1 step) to 44 s (4 steps) on 16 vCPUs (AMD EPYC), summing to 4.0 min."]}}